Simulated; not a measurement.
{"formula": "H3PO4", "space_group": "P2_1/c", "property": "orbital make-up of the electronic states", "method": {"name": "r²SCAN+rVV10, with Löwdin's projections of the states", "program": "our DFT code", "known_error": "In our tests on 61 crystals, our DFT code and VASP agreed within 0.05 eV on a centre and 1 point on a share nine times in ten, but another choice of orbitals often changes a share by 10 to 60% of itself, and typically moves a centre by 0.1 eV, or by 0.3 for an early metal's d and 0.7 for a metal's p."}, "notes": ["Our DFT code projects the states on free atoms' orbitals, made orthogonal by Löwdin's method, and our own script averages over energy, so counts and shares are approximate.", "A shell's centre is the mean energy of the middle 80% of its filled states, over all its element's atoms, and its marks are the means around their 10% and 90% points. Its count includes its share of the bonds, so a formally empty shell has one too.", "What a shell has below the lowest energy that is counted, as in the 2s bands of N, O and F, is left out, so its count can be short.", "Energies are from the valence-band top, and states are counted down to −12 eV. A shell may have gaps between its marks, so its centre is a mean and needn't be a level. Weight in a distant band can pull a mark far out, and the centre too.", "The shares of the highest filled and the lowest empty state are means over any states that are degenerate with them. Those within 0.3 eV can differ, since a flatter band nearby can outweigh that state.", "The remaining notes are on the crystal's structure and ground state.", "In a crystal of molecules, the gap in r²SCAN+rVV10 was typically 35 to 45% narrower than by G₀W₀ in our tests."], "caution": "Some of these results are doubtful; see the notes after them.", "structure": {"cell": {"a": 5.626, "b": 4.752, "c": 11.34, "beta": 94.64}, "sites": [["H", "4e", 0.0297, 0.1471, 0.3235], ["H", "4e", 0.226, 0.0607, 0.962], ["H", "4e", 0.355, 0.0174, 0.6731], ["P", "4e", 0.2936, 0.6857, 0.8628], ["O", "4e", 0.1841, 0.113, 0.3747], ["O", "4e", 0.2098, 0.6799, 0.2467], ["O", "4e", 0.2231, 0.6442, 0.4722], ["O", "4e", 0.4321, 0.155, 0.6196]], "relaxed_in": "r²SCAN+rVV10", "starting_structure": "a calculated one from the Materials Project"}, "values": {"filled_shells": {"H 1s": {"electrons_per_atom": 0.4, "centre_eV": -7.22, "lower_mark_eV": -9.3, "upper_mark_eV": -4.0}, "P 3p": {"electrons_per_atom": 1.1, "centre_eV": -5.27, "lower_mark_eV": -7.6, "upper_mark_eV": -2.3}, "O 2p": {"electrons_per_atom": 5.0, "centre_eV": -2.86, "lower_mark_eV": -7.5, "upper_mark_eV": -0.4}}, "shares_within_0.3_eV_of_the_valence_band_top_percent": {"O 2p": 98, "P 3p": 1, "the rest": 1}, "shares_within_0.3_eV_of_the_conduction_band_bottom_percent": {"H 1s": 45, "O 2p": 5, "P 3p": 1, "the rest": 49}, "shares_of_the_highest_filled_state_percent": {"O 2p": 99, "the rest": 1}, "shares_of_the_lowest_empty_state_percent": {"H 1s": 46, "O 2p": 4, "the rest": 50}}, "ground_state": {"method": "r²SCAN+rVV10", "program": "our DFT code", "energy_above_hull_meV_per_atom": 0, "magnetic_order": "none"}, "notes_on_the_results": {"notes": ["The rest of the states lies in shells that aren't named, such as most elements' outer s, or in no orbital, as between the atoms. At the conduction-band bottom it is so large that the named shells are a poor description."]}, "run_times": {"this_property": ["Our DFT code, r²SCAN+rVV10 single point with density of states (32 atoms, 90 k-points, 600-point k-mesh for the density of states): 37 s on 16 vCPUs (AMD EPYC)."]}}